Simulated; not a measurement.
{"what": "One O atom of 25 eV hits bare amorphous InGaZnO₄, along the normal, as an ion from a plasma would", "aimed_at": "a point 0.1 Å from the highest In atom", "series": "Other records change one of the energy, the projectile, the angle, the aim and the surface.", "method": "Born–Oppenheimer dynamics on r²SCAN forces from plane-wave PAW DFT in VASP, at a cutoff of 400 eV, with the PAW files O_GW_new, Zn_GW, In_d_GW, Ga_d_GW and H_GW, the Γ point, Gaussian smearing of 0.08 eV and no dipole correction. Our script moved the atoms by velocity Verlet, with a varying time step. The slab was relaxed in r²SCAN, to forces of 0.04 eV/Å, and starts at rest, with no thermal or zero-point motion. The O arrives as a neutral atom with 25 eV far from the surface, and stands for an ion that has been neutralised on its way in. It starts spin-polarised, and the total spin is free to change. A lower spin is tried as it nears an atom, and is taken once it's the lower state, with the difference going into the projectile's motion. The atoms at the slab's back are on weak springs, with friction and a mass of at least 16 daltons, so that they take up the shock as a deep solid would. Atoms over 6.1 Å to the side of the first contact have a weaker friction, which takes up what would have spread sideways, unless the projectile has touched them or they're off their sites. Spin-polarised states are tried as atoms come loose. They're also tried every 70 steps while a bond is broken. From 77 fs on, up to 32 more trials come every four steps while a recoil of B, C, N, O, S, Se, Mo or W that has been torn from its bonds has no moment, or has come back with a high spin (when a lower one is tried), and up to 20 of them every ten steps while a bond is broken and there's no spin. A torn recoil counts as loose. If a trial's state is lower, and the atom or group that gains the moment is loose, that gets the difference back as motion, having been pulled back by too high a state. Otherwise the difference is lost. Whatever comes clear of the slab is taken out of the cell, and its energy is corrected for the rest of its way by calculating it and the slab apart. The run ends 60 fs after the last atom had 1 eV or was on its way out, or at a limit of time or steps. It goes on for up to 510 fs after the hardest collision while a halogen, or a projectile heavier than He, is driven in and most of the energy is potential, since it may then rebound. This one first stopped at 150 fs, and was continued in case a displaced atom had been slow only at its turning point. If a bond has changed, an atom other than H is over 2 Å from its place, or the slab has gained or lost an atom, it's then relaxed with its back held, which is a sudden quench. Any fall to another spin state that VASP made by itself, between trials, counts in the total's error.", "surface": "The slab was cut from a glass that the learned potential PET-MAD-S 1.6 quenched from the melt, and that r²SCAN+rVV10 relaxed to zero stress. Its lower part is held, and carries three split water molecules. That potential placed the water, and annealed the slab, and r²SCAN+rVV10 then chose among several forms. This is one patch of 1.2 nm² of one glass, whose sites differ from each other and from other patches'. For this impact it was repeated sideways, to 2 times the area. The cell is Ga₂₄In₂₄Zn₂₄O₁₀₂H₁₂, over 233 Å², and 11.4 Å thick. Here only 40 atoms count as its back, and the rest are free.", "known_errors": "This is one trajectory, and no yield or mean. The first collision changes smoothly with the aim and the energy, but what leaves and what damage stays can change wholly with a shift of a few tenths of an Å, as a real surface's vibrations would bring. The surface is undamaged, where one under a plasma is soon disordered. The electrons stay in their ground state, so an ion's neutralisation energy and any heating of the electrons are left out. Along the part of its path that lies no more than 1 Å outside the slab, Lindhard and Scharff's formula puts the projectile's loss to them at 0.7 eV (3% of its energy), which is only a rough guide for so slow an atom. A real atom needs spin–orbit coupling to change its total spin, and so may well keep it through a collision in which this one loses it. The usual cells' sizes and frictions were tested with the learned potential NEP89 and a ZBL repulsion, on 780 impacts of Ar at 25 to 75 eV on 13 surfaces, against cells of about 800 to 1,500 atoms, which for the amorphous ones were wider but no deeper. The projectile's fate was the same in 97%, and the energy that it kept differed by a mean 0.4% of the impact's. Where either cell lost an atom off its top, both lost as many in about 70%. The counts of broken bonds differed by 28% of their mean. This sort of impact hasn't been checked against measurements.", "depths": "Depths count down from the host's top, which is the highest atom of its own elements in the slab at rest, outside any loose molecule, and are negative above that. Bonds are judged by distance.", "first_atoms_near_the_line_of_flight_in_r²SCAN": [{"atom": "O", "depth_Å": 0.0, "off_the_line_by_Å": 1.69, "bonded_to": "1 Ga and 1 In", "its_shortest_bond_Å": 1.78, "Bader_charge_e": -1.15}, {"atom": "In", "depth_Å": 1.18, "off_the_line_by_Å": 0.1, "bonded_to": "4 O", "its_shortest_bond_Å": 1.98, "Bader_charge_e": 1.8}, {"atom": "O", "depth_Å": 0.99, "off_the_line_by_Å": 1.87, "bonded_to": "1 Ga and 1 In", "its_shortest_bond_Å": 1.78, "Bader_charge_e": -1.18}, {"atom": "O", "depth_Å": 2.4, "off_the_line_by_Å": 1.75, "bonded_to": "2 In and 1 Zn", "its_shortest_bond_Å": 1.85, "Bader_charge_e": -1.24}], "the_hardest_collision": {"about": "The step with the greatest force on the projectile, before anything had left. Its potential energy counts from the slab at rest and the projectile far away, and is a single point in each method on r²SCAN's structures.", "fs": 16.4, "depth_Å": -0.05, "nearest_atom": "In", "distance_Å": 1.27, "r²SCAN_force_eV_per_Å": 97.0, "the_projectile's_kinetic_energy_eV": 0.55, "potential_energy_eV": {"r²SCAN": 21.75, "r²SCAN+rVV10": 21.67, "PBEsol": 20.31, "RPBE": 21.85}, "the_methods'_spread": "1.54 eV, which is 6% of the impact's energy"}, "afterwards": {"about": "The slab was relaxed in r²SCAN to forces of 0.07 eV/Å, which can leave a few tenths of an eV of strain. The lasting energy is that of this slab, and of each atom or group that was taken out, relaxed and at rest, over the untouched slab's and the free projectile's. The other methods' are single points on r²SCAN's structures.", "lasting_energy_eV (negative is downhill)": {"r²SCAN": 0.87, "r²SCAN+rVV10": 0.63, "PBEsol": 0.75, "RPBE": 2.02}, "methods_on_its_sign": "they agree", "starting_places_with_no_like_atom_within_1_Å": "1 Ga and 1 O", "the_furthest_moves_of_over_1_Å": ["O from -1.50 0.78 0.00 to -2.26 0.51 -2.38", "Ga from -2.11 1.94 -1.21 to -2.42 2.29 -2.90"]}, "starting_structure": {"about": "36 atoms at and beneath the first contact, relaxed in r²SCAN. All places are in Cartesian Å, with x and y from the aim, and z from the host's top. The line of flight crosses x = y = 0 at z = -1.18.", "cell": [[-10.511, 10.751, 0.0], [-11.147, -10.751, 0.0], [0.0, 0.0, 25.4]], "r²SCAN_gap_on_these_k-points_eV": 2.0, "atoms": ["O -1.50 0.78 0.00", "O -2.44 3.76 -0.95", "O 1.87 0.12 -0.99", "In -0.09 -0.03 -1.18", "Ga -2.11 1.94 -1.21", "Ga -4.30 3.71 -1.34", "O -4.01 1.84 -1.58", "Zn -1.23 4.95 -1.62", "O 0.15 -5.13 -1.79", "O 0.47 5.62 -1.79", "O -3.46 -1.15 -2.03", "Zn -3.85 -2.99 -2.03", "O -0.68 -1.61 -2.40", "Ga -4.58 0.28 -2.41", "Zn -0.43 -3.44 -2.44", "O 4.51 -0.21 -2.57", "Ga 2.65 0.15 -2.59", "O -0.84 1.59 -2.60", "O -2.51 -4.27 -2.61", "Zn 1.52 -5.41 -3.12", "O 2.31 -1.43 -3.59", "In 4.35 -1.93 -3.80", "In -2.19 -1.06 -3.81", "O 2.20 1.46 -3.82", "O -3.83 0.30 -4.15", "O 0.50 -3.59 -4.20", "In 0.30 2.25 -4.23", "O 1.17 4.19 -4.57", "Ga 0.88 -1.83 -4.69", "O -2.85 -2.80 -4.96", "O -0.53 -0.60 -5.02", "Zn 3.63 1.45 -5.13", "O -2.43 2.41 -5.27", "O 0.16 2.05 -6.28", "O 1.62 -2.13 -6.38", "In -1.46 0.74 -6.59"]}, "run_times": ["r²SCAN relaxation in VASP, 2 runs (186 atoms): 4,363 to 9,011 s each on 32 vCPUs (AMD EPYC).", "single points of a free atom or molecule in VASP, in several spin states (r²SCAN) (1 atoms): 85 s on 16 vCPUs (AMD EPYC).", "a leg of a r²SCAN trajectory in VASP, 19 runs (187 atoms): 1,783 to 18,168 s each on 32 vCPUs (AMD EPYC, Intel Xeon).", "r²SCAN relaxation in VASP, after an impact, 3 runs (186 atoms): 3,411 to 14,571 s each on 32 vCPUs (AMD EPYC, Intel Xeon).", "single points in VASP (r²SCAN, r²SCAN+rVV10, PBEsol, RPBE), 3 runs (186 to 187 atoms): 1,521 to 1,930 s each on 32 vCPUs (AMD EPYC, Intel Xeon).", "single points of a free atom or molecule in VASP, in several spin states (r²SCAN, r²SCAN+rVV10, PBEsol, RPBE) (1 atoms): 234 s on 16 vCPUs (AMD EPYC).", "r²SCAN single point in VASP, with Bader's charges by critic2 (186 atoms): 1,355 s on 32 vCPUs (AMD EPYC)."]}